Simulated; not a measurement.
{"formula": "AgIn2PSe2", "space_group": "I-4m2", "property": "Pockels effect", "method": {"name": "r²SCAN perturbation theory for χ⁽²⁾, the Raman tensors and the Born charges, and r²SCAN+rVV10 finite displacements for the vibrations at Γ, in a clamped cell at 0 K and at low optical frequency", "program": "The DFT code, with our own scripts for combining those by Veithen, Gonze and Ghosez's formula", "known_error": "The error of these figures isn't known, since our tests against measurement counted no such run."}, "notes": ["The remaining notes are on the crystal's structure and ground state.", "r²SCAN+rVV10 puts Cu's and Ag's filled d levels too high, so such a compound's gap is typically 0.6 to 1.1 eV too narrow, and can close."], "caution": "Some of these results are doubtful; see the notes after them.", "values": {"largest_r_pm_per_V": null, "largest_n3r_pm_per_V": null, "largest_n3r_over_the_permittivity_along_the_field_pm_per_V": null}, "structure": {"cell": {"a": 4.18, "c": 18.456}, "sites": [["Ag", "2a", 0, 0, 0], ["In", "4e", 0, 0, 0.3289], ["P", "2c", 0, 0.5, 0.25], ["Se", "4f", 0, 0.5, 0.5865]], "relaxed_in": "r²SCAN+rVV10", "starting_structure": "a calculated one, made by putting other elements into a structure from the Materials Project or the Crystallography Open Database and relaxing it with the learned potential PET-OMat"}, "ground_state": {"method": "r²SCAN+rVV10", "program": "dft", "energy_above_hull_meV_per_atom": 16, "magnetic_order": "none"}, "notes_on_the_results": {"notes": ["This run failed a check, so its figures are only in these notes, as calculated, and aren't given as values. In r²SCAN+rVV10 the least direct gap is only 0.33 eV, which is too small for us to rely on a response of third order.", "The electrons' response keeps r²SCAN's own gap, which is about 0.4 eV on its k-mesh, though a mesh can miss the band edges. The cell is clamped, as above its acoustic resonances, so the part that a piezoelectric strain adds is left out.", "r in pm/V, with its electrons' and its ions' parts in brackets, and x, y and z along a, b and c: r₁₃ = −2.97 (−1.57, −1.41), r₅₁ = −2.08 (−1.64, −0.44), and symmetry gives the rest.", "The largest coefficient for any polarisation of the light and direction of the field is 2.97 pm/V, for light polarised along a and a field along c. The clamped permittivity along that field is 11.0.", "Of that coefficient, taken as positive, the electrons give +1.57 pm/V and the ions +1.41. The ions' largest parts come from the vibrations at 190 cm⁻¹ (+0.85 pm/V, with its kinetic energy 68% on Se and 26% on In) and 109 cm⁻¹ (+0.49 pm/V, with 76% on Ag and 18% on In).", "The electrons' refractive index n at low frequency is 3.033 for light polarised across c and 2.964 along it. A field E changes the refractive index n by −n³rE/2.", "The product n³r reaches 82.9 pm/V, for about the same light and field as r.", "The ratio of n³r to the clamped permittivity along the field reaches 7.57 pm/V, for about the same light and field as r."]}, "run_times": {"this_property": ["r²SCAN DFPT Raman tensors and χ⁽²⁾ with their ground state (6 atoms, 64 k-points, 512-point k-mesh for the density and further k-points of its own for the field's response): 7.1 min on 16 vCPUs (AMD EPYC).", "r²SCAN+rVV10 finite-difference Γ-point phonons with their ground state (6 atoms, 243 k-points): 40 s on 16 vCPUs (AMD EPYC).", "r²SCAN DFPT permittivity and Born charges with their ground state (6 atoms, 243 k-points, 243-point k-mesh for the density and further k-points of its own for the field's response): 28 s on 16 vCPUs (AMD EPYC).", "Together these used 2.2 vCPU-hours."]}}